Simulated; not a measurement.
{"formula": "LiPbI3", "space_group": "P2_1/m", "property": "effective masses", "method": {"name": "r²SCAN+rVV10 without spin–orbit coupling or phonons, as the bare bands' conductivity masses, averaged over each edge's carriers at 300 K", "program": "The DFT code and BoltzTraP2 26.3.1", "known_error": "Without spin–orbit coupling, masses in compounds of Tl, Pb, Bi, Po or At can be far off, and in our tests on two lead chalcogenides were about four times the measured ones or more."}, "notes": ["A carrier's mass is the harmonic mean over directions.", "The distance to the next band is the least at one k-point, among the states within 0.1 eV of the edge.", "Spin–orbit coupling on its heavy atoms can change the masses markedly.", "Coordinates of k are in the reciprocal axes of the conventional cell.", "The remaining notes are on the crystal's structure and ground state.", "Without spin–orbit coupling, the gap in r²SCAN+rVV10 of a halide of Tl or Pb is typically about 10% too narrow.", "With spin–orbit coupling a gap in r²SCAN+rVV10 is usually too narrow, so it needn't be nearer the real one than the gap without."], "caution": "The crystal's structure or ground state is in some doubt; see the notes after the results.", "structure": {"cell": {"a": 7.645, "b": 4.639, "c": 10.892, "beta": 91.78}, "sites": [["Li", "2e", 0.1222, 0.25, 0.412], ["Pb", "2e", 0.4063, 0.25, 0.8316], ["I", "2e", 0.0439, 0.25, 0.6627], ["I", "2e", 0.4636, 0.25, 0.3452], ["I", "2e", 0.7603, 0.25, -0.0046]], "relaxed_in": "r²SCAN+rVV10", "starting_structure": "a calculated one from the Alexandria database"}, "values": {"electron_mass_mₑ": 0.52, "electron_masses_by_direction_mₑ": {"along b": 0.24, "at 7° from the normal to the ab plane": 0.76, "at 7° from a": 3.1}, "electron_density_of_states_mass_mₑ": 0.75, "effective_density_of_conduction_states_at_300_K_per_cm3": 1.6e+19, "conduction_bottom_at": "zone-boundary point k = (0, 0, 0.5)", "distance_to_the_next_conduction_band_eV": 0.1, "hole_mass_mₑ": 1.4, "hole_masses_by_direction_mₑ": {"along b": 1.1, "along [10−1]": 1.5, "at 21° from [101]": 1.7}, "hole_density_of_states_mass_mₑ": 3.8, "effective_density_of_valence_states_at_300_K_per_cm3": 1.9e+20, "valence_top_at": "near k = (0.07, 0.3, 0.3)", "distance_to_the_next_valence_band_eV": 0.0}, "ground_state": {"method": "r²SCAN+rVV10", "program": "dft", "energy_above_hull_meV_per_atom": 19, "magnetic_order": "none"}, "notes_on_the_results": {"notes": ["The remaining notes are on the crystal's structure and ground state.", "Learned potentials relaxed some other structures of this formula and put them higher, and DFT didn't calculate them, so one may still be lower."]}, "run_times": {"this_property": ["r²SCAN+rVV10 single point with band energies, 6 runs (10 atoms, 24 k-points): from 12 s (bands at 255 k-points) to 24 s (bands at 320 k-points) on 16 vCPUs, summing to 99 s.", "r²SCAN+rVV10 single point with band energies (10 atoms, 24 k-points, bands at 1 k-point): 12 s on 4 vCPUs (Intel Xeon).", "BoltzTraP2, band interpolation and Boltzmann transport (10 atoms, 5 bands, 791 irreducible k-points): 29 s on 4 vCPUs (AMD EPYC).", "Together these used 29 vCPU-minutes."]}}